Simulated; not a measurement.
{"formula": "Sr2CuCl6", "space_group": "P2_1/c", "property": "relaxed structure and formation energy", "method": {"name": "r²SCAN+U+rVV10 (U = 3 eV on Cu)", "program": "dft", "known_error": "On oxides, oxysalts and halides of mono- and divalent Cu in our tests, each left out of the fit of its elements' energies, it missed measured formation enthalpies by 0.02 eV per atom on average. Its competing phases and elements may have used any of our builds. Put on one zero, their energies agreed within 0.13 meV per atom in nine of ten, but about one magnetic run in fifty ended in another state."}, "notes": ["A learned potential took the relaxation's first steps, and DFT finished it. No distortion of lower symmetry was looked for, except any that an order of spins or orbitals brings, so the crystal may be unstable against one.", "The hull is built from a list of measured and predicted phases of these elements, in the same method. Most of those were relaxed by a learned potential and then loosely by DFT, which in a few left the potential's cell as it was.", "The energies of the metals with a U, and of O₂, F₂ and Cl₂, each have a shift that is fitted to measured formation enthalpies.", "A label such as Cl1 counts that element's sites, in the structure's order.", "Our list of phases has no other structure of this formula, so none was compared.", "In our tests on five chlorides and bromides, the gap in r²SCAN with a U was up to 1.5 eV too narrow.", "r²SCAN+U+rVV10 can choose the wrong magnetic order, or give one to a crystal that really has none."], "caution": "Some of these results are doubtful; see the notes after them.", "structure": {"cell": {"a": 6.264, "b": 7.744, "c": 10.878, "beta": 123.92}, "sites": [["Sr", "4e", 0.2875, 0.1154, 0.7399], ["Cu", "2a", 0, 0, 0], ["Cl", "4e", 0.1415, 0.0215, 0.2434], ["Cl", "4e", 0.224, 0.6821, 0.0552], ["Cl", "4e", 0.3639, 0.1538, 0.0476]], "relaxed_in": "r²SCAN+U+rVV10 (U = 3 eV on Cu)", "before_relaxation": {"source": "a calculated one from the Alexandria database", "space_group": "P2_1/c", "cell": {"a": 6.433, "b": 7.948, "c": 11.079, "beta": 124.44}, "sites": [["Sr", "4e", 0.2815, 0.1193, 0.7375], ["Cu", "2a", 0, 0, 0], ["Cl", "4e", 0.1298, 0.0256, 0.2391], ["Cl", "4e", 0.2308, 0.674, 0.0591], ["Cl", "4e", 0.3577, 0.1455, 0.0498]]}}, "values": {"formation_energy_eV_per_atom": -2.151, "energy_above_hull_meV_per_atom": 5, "band_gap_eV": 1.46, "gap_is_direct": false, "least_direct_gap_eV": 1.51, "density_g_per_cm3": 3.42, "volume_Å3_per_atom": 24.33, "magnetic_order": "ferromagnetic", "kind_of_order_is_decided_in_this_method": false, "net_moment_μB_per_formula_unit": 1.0, "dimensions_of_bonding": 3, "is_polar": false, "nearest_neighbours_Å": {"Cu–Cl": 2.28, "Sr–Cl": 2.93}, "neighbours": {"Sr": "9 Cl (8 at 2.93 to 3.12 and 1 at 3.64 Å)", "Cu": "6 Cl (2 at 2.28, 2 at 2.36 and 2 at 2.73 Å) [CuCl₆ octahedron, uneven bonds, angles 85 to 95°]", "Cl1": "1 Cu at 2.28 Å and 3 Sr (1 at 2.96, 1 at 2.99 and 1 at 3.64 Å)", "Cl2": "1 Cu at 2.73 Å and 3 Sr (1 at 2.93, 1 at 3.03 and 1 at 3.06 Å)", "Cl3": "1 Cu at 2.36 Å and 3 Sr (1 at 2.97, 1 at 2.99 and 1 at 3.12 Å)"}, "shortest_distances_of_other_pairs_Å": {"Sr–Cu": 3.7}, "lowest_mixture_of_other_formulas": [{"formula": "SrCl2", "space_group": "Pnma", "share_of_atoms": 0.667, "formation_energy_eV_per_atom": -2.857, "structure_is_by_analogy": true}, {"formula": "CuCl2", "space_group": "C2/m", "share_of_atoms": 0.333, "formation_energy_eV_per_atom": -0.754, "structure_is_from": "the Materials Project"}], "energy_above_that_mixture_meV_per_atom": 5}, "notes_on_the_results": {"notes": ["The lowest orders that were compared lie within 1 meV per magnetic atom of each other, so in this method the crystal would order only below about 10 K, if at all, unless other pairs of spins couple more strongly.", "Through its 9 Cl, Sr shares faces with 2 Sr and 2 Cu, edges with 2 Sr and 1 Cu, and corners with 8 Sr and 1 Cu. Through its 6 Cl, Cu shares faces with 4 Sr, edges with 2 Sr, and corners with 2 Sr.", "The formation energy is relative to fcc Sr (ferromagnetic in r²SCAN+rVV10, unlike the real metal; the moments lower that metal by about 8 meV per Sr atom), Cu's fitted energy and Cl₂'s fitted energy.", "The SrCl₂ in the mixture lies 9 meV per atom below a measured form, which is in space group Fm-3m (COD 1541509).", "The relaxed crystal is itself among the listed phases, one from Alexandria.", "The magnetic order is undecided, since the lowest states are too close to rank with confidence.", "Occupations of the d shells' natural orbitals, out of 1 for each spin, with U = 3 eV on Cu: Cu, majority 1.00 × 4, 0.99 and minority 1.00 × 3, 0.99, 0.45.", "The electrons with a U may settle in several states, and this is the lowest that a search found in this cell.", "The band gap runs from the top of the valence bands at Γ in the majority spin to the bottom of the conduction bands at a point near k = (0.16, 0, 0.09) in the other. At their nearest, the two edges' k-points lie 0.23 Å⁻¹ apart. The least direct gap within one spin lies at Γ. Here k is in the reciprocal axes of the conventional cell."]}, "run_times": {"relaxation_and_ground_state": ["The learned potential PET-MAD, first guess at the structure, which DFT may not use (18 atoms): 13 s on 4 vCPUs (Intel Xeon).", "r²SCAN+U+rVV10 single point, 13 runs (spin-polarised): from 6 s (18 atoms, 24 k-points, light settings) to 46 s (36 atoms, 48 k-points) on 16 vCPUs, summing to 3.9 min.", "r²SCAN+U+rVV10 single point, 3 runs (18 atoms, light settings): from 11 s (24 k-points) to 25 s (12 k-points, spin-polarised) on 4 vCPUs (Intel Xeon), summing to 50 s.", "r²SCAN+U+rVV10 search for the lowest filling of the orbitals, 2 runs (18 atoms, 8 k-points, spin-polarised, light settings): 43 to 74 s each on 4 vCPUs (Intel Xeon).", "r²SCAN+U+rVV10 relaxation (18 atoms, 24 k-points, spin-polarised, 5 steps): 23 s on 16 vCPUs (Intel Xeon).", "r²SCAN+U+rVV10 single point with band energies, 2 runs (18 atoms, 96 k-points, spin-polarised): 29 s (bands at 16 k-points) and 56 s (bands at 74 k-points) on 16 vCPUs (Intel Xeon).", "Together these used 1.7 vCPU-hours."]}}